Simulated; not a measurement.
{"material": "amorphous Hf₀.₆Tb₀.₄O₁.₈ on monolayer WSe₂", "family": "amorphous insulators on monolayer channels", "design": {"channel": "WSe2", "host": "Hf", "guest": "Tb", "share": 0.4, "nitrogen": 0}, "what": "one periodic stack of amorphous Hf₀.₆Tb₀.₄O₁.₈ and monolayer WSe₂, with two interfaces", "formula": "Hf24Tb16W12H8O76Se24", "method": "A stack is periodic, with one perfect trigonal prismatic sheet of 12 formula units between the two faces of a film of the insulator. The film was melted and quenched alone by the learned potential PET-MAD, with every mass set to 25 u, and four hydrogens on each face, which extra anions balance (two H₂O in an oxide). Restraints kept it within 21 Å, the anions apart, and each hydrogen on an anion near its face. That potential, with D3's dispersion, laid the sheet on the film and set the stack's height. Then r²SCAN+rVV10 relaxed its atoms for up to about eight steps at Γ, and r²SCAN at one other k-point lined up the sheet and the film's middle by the potentials at their atoms. The insulator's edges are medians over 6 cells of the glass alone, which PET-MAD quenched and r²SCAN relaxed. They are from PBE0 with 1/ε∞ of exact exchange, in one snapshot of PET-MAD's zero-point and 300 K vibrations. The sheet is cut from the 2H crystal, as r²SCAN+rVV10 relaxes that. Its edges are the free sheet's in HSE06, each moved as spin–orbit coupling moves r²SCAN's. The code is our DFT code, but for the crystal, the spin–orbit shifts and the glass's ε∞, which are VASP's.", "check_against_measurements": {"summary": "This method failed its check, against 20 barriers for holes by photoemission on MoS₂ and WS₂ of one or more layers. A change of insulator was 1.31 eV off (root mean square), where 0.5 was allowed and predicting no change gives 1.28. The values were 1.0 eV off, and the worst, one each of TiO₂ and ZnO, 2.5 eV. Three changes of channel on silica were 0.95 eV off, against 0.57. Six conduction edges by internal photoemission were from 0.4 eV too low to 1.4 eV too high. These figures are from before hydrogen was tethered to the anions in the melt. The channel's gap, which the barrier for electrons subtracts, is unchecked, as are the density, the permittivity and the bonds.", "properties": {}}, "known_limit": "Where our DFT code holds a lanthanide's 4f shell in the core, it uses pslibrary's PAW files with an added f projector. That projector was set by agreement with VASP, so a repeat in VASP isn't wholly independent.", "caveats": ["The barriers rest on the dipoles of the film's faces, which the potential and the assumed amount of hydrogen set, and the standard errors leave that out. The potential feels no long-range field, and nothing keeps a film unpolarised. So a stack's barriers are for the film's middle, between faces whose own can differ by 2 eV. An insulator that is grown on a sheet may meet it quite differently, and its screening of the sheet's gap isn't included.", "A stack has a gap if r²SCAN gives it over 0.3 eV at its one k-point. The others are averaged in, and the mean is unsound if they are the majority.", "The learned potential treated Tb as Y. DFT has Tb with its 4f shell in the core, so the edges leave out any 4f levels.", "By our own rule, a cell is partly crystallised if its cations' strongest Bragg peak is over half a perfect crystal's. Glassy ones have 0.15 to 0.4 of it, and some lie between.", "The hybrid's gaps of these glasses can miss those of real films by about 2 eV either way. Silica's is 9.9 eV against a measured 8.9 (Afanas'ev and Stesmans, 2000).", "The quick quench leaves defects in some films, such as molecules of water, or silicon with under four anions."], "this_stack": {"electron_barrier_ev": 2.237, "hole_barrier_ev": 2.017, "r2scan_gap_at_one_k_point_ev": 2.262}, "mean_of_all_stacks": {"electron_barrier_ev": 2.242, "hole_barrier_ev": 2.011, "percent_with_a_gap": 100.0}, "partly_crystallised": false, "strongest_bragg_peak_of_the_cations": 0.419, "closest_pair_across_without_hydrogen": {"atoms": "Se–O", "angstrom": 3.16}, "hydrogens_on_no_anion": 0, "oxygens_with_two_or_more_hydrogens": 0, "quench_ps": 14.7, "structure_from_learned_potential": {"lattice_angstrom": [[11.424, 0.0, 0.0], [-5.712, 9.894, 0.0], [0.0, 0.0, 23.386]], "sites_fractional": [["W", 0.1545, 0.6371, 0.0791], ["Se", 0.82, 0.303, 0.0084], ["Se", 0.8197, 0.3054, 0.1495], ["W", 0.3206, 0.9703, 0.0796], ["Se", 0.987, 0.6375, 0.0082], ["Se", 0.9873, 0.6371, 0.1492], ["W", 0.1524, 0.1375, 0.0804], ["Se", 0.8203, 0.8031, 0.0074], ["Se", 0.819, 0.8025, 0.1503], ["W", 0.3195, 0.47, 0.0793], ["Se", 0.9873, 0.1377, 0.0082], ["Se", 0.9832, 0.1354, 0.1513], ["W", 0.4834, 0.8003, 0.0776], ["Se", 0.1527, 0.4693, 0.0085], ["Se", 0.1534, 0.4706, 0.1508], ["W", 0.4863, 0.3039, 0.0792], ["Se", 0.1533, 0.9713, 0.0099], ["Se", 0.1531, 0.9698, 0.1508], ["W", 0.6527, 0.6365, 0.0787], ["Se", 0.3186, 0.3026, 0.0084], ["Se", 0.3204, 0.3044, 0.1508], ["W", 0.8209, 0.9693, 0.0784], ["Se", 0.4855, 0.6348, 0.007], ["Se", 0.486, 0.6367, 0.1499], ["W", 0.6524, 0.137, 0.0786], ["Se", 0.3188, 0.8039, 0.0073], ["Se", 0.32, 0.803, 0.1502], ["W", 0.8189, 0.4705, 0.0786], ["Se", 0.4864, 0.1372, 0.0078], ["Se", 0.4868, 0.1374, 0.1505], ["W", 0.9858, 0.8039, 0.0794], ["Se", 0.6525, 0.4696, 0.0074], ["Se", 0.6532, 0.4709, 0.1499], ["W", 0.9866, 0.3035, 0.0798], ["Se", 0.6533, 0.97, 0.0074], ["Se", 0.6508, 0.965, 0.1468], ["O", 0.5171, 0.4878, 0.4105], ["Hf", 0.2813, 0.6114, 0.8069], ["O", 0.7592, 0.0862, 0.361], ["O", 0.5983, 0.6194, 0.7362], ["Tb", 0.5726, 0.1024, 0.3327], ["O", 0.6225, 0.4367, 0.5856], ["O", 0.6184, 0.3389, 0.7385], ["Tb", 0.9861, 0.3111, 0.8097], ["O", 0.9362, 0.9783, 0.3101], ["Tb", 0.0922, 0.8123, 0.8281], ["O", 0.2884, 0.4782, 0.4257], ["O", 0.3642, 0.3812, 0.5327], ["Hf", 0.1414, 0.1291, 0.8084], ["O", 0.4182, 0.1729, 0.5828], ["O", 0.0477, 0.8187, 0.5383], ["Hf", 0.8973, 0.8212, 0.5872], ["O", 0.9227, 0.0882, 0.4455], ["O", 0.3938, 0.9219, 0.3233], ["Hf", 0.2739, 0.5255, 0.6733], ["O", 0.7919, 0.2523, 0.5112], ["O", 0.2503, 0.2577, 0.3633], ["O", 0.3069, 0.8965, 0.55], ["O", 0.8669, 0.3829, 0.8732], ["O", 0.8493, 0.5759, 0.7541], ["Tb", 0.5584, 0.5808, 0.5536], ["O", 0.8598, 0.9548, 0.5412], ["Hf", 0.9986, 0.5829, 0.7067], ["O", 0.9267, 0.8502, 0.4225], ["Hf", 0.3359, 0.3327, 0.4439], ["O", 0.2739, 0.8906, 0.6544], ["O", 0.1512, 0.4784, 0.8661], ["O", 0.7267, 0.4404, 0.4829], ["O", 0.3427, 0.2783, 0.7932], ["O", 0.606, 0.4543, 0.8407], ["O", 0.2667, 0.6631, 0.54], ["O", 0.0641, 0.3338, 0.5147], ["O", 0.0794, 0.8306, 0.3333], ["O", 0.5082, 0.0907, 0.6987], ["O", 0.0657, 0.6431, 0.4209], ["O", 0.034, 0.1747, 0.7507], ["O", 0.0055, 0.3716, 0.3993], ["Hf", 0.6339, 0.3957, 0.4072], ["O", 0.771, 0.7122, 0.5147], ["Tb", 0.8553, 0.7564, 0.3339], ["O", 0.5341, 0.0726, 0.5234], ["O", 0.5537, 0.9106, 0.5977], ["Tb", 0.2765, 0.0454, 0.5057], ["O", 0.0884, 0.5155, 0.7615], ["Tb", 0.6746, 0.5137, 0.6762], ["O", 0.6959, 0.1063, 0.2581], ["O", 0.8283, 0.4389, 0.6601], ["Hf", 0.762, 0.4417, 0.816], ["O", 0.9153, 0.2831, 0.6839], ["O", 0.9069, 0.1576, 0.5916], ["O", 0.4398, 0.6042, 0.6273], ["O", 0.1796, 0.344, 0.635], ["Hf", 0.1105, 0.9241, 0.6964], ["Hf", 0.0316, 0.1468, 0.5211], ["O", 0.4721, 0.2563, 0.4651], ["O", 0.4023, 0.5903, 0.3175], ["O", 0.7152, 0.7079, 0.6263], ["Hf", 0.2272, 0.7981, 0.3652], ["O", 0.6764, 0.7753, 0.3813], ["O", 0.2429, 0.1226, 0.6765], ["Hf", 0.7698, 0.8624, 0.4599], ["Hf", 0.8435, 0.2127, 0.4309], ["O", 0.5489, 0.714, 0.4839], ["Tb", 0.962, 0.3762, 0.5921], ["O", 0.1269, 0.5731, 0.6431], ["Hf", 0.6133, 0.2868, 0.5368], ["O", 0.5133, 0.2639, 0.3383], ["Tb", 0.4428, 0.8388, 0.5012], ["O", 0.2993, 0.4724, 0.7517], ["O", 0.9958, 0.7362, 0.6444], ["O", 0.3905, 0.7228, 0.7234], ["O", 0.2776, 0.7807, 0.8261], ["O", 0.4354, 0.6067, 0.8436], ["O", 0.8007, 0.571, 0.3859], ["O", 0.7821, 0.277, 0.7811], ["O", 0.1223, 0.769, 0.74], ["Hf", 0.7235, 0.2468, 0.6992], ["O", 0.1572, 0.6018, 0.3239], ["Hf", 0.3054, 0.2731, 0.6103], ["O", 0.6756, 0.9805, 0.4767], ["Tb", 0.5952, 0.7782, 0.6807], ["Hf", 0.4515, 0.0218, 0.611], ["Tb", 0.1488, 0.5339, 0.4705], ["O", 0.4427, 0.3636, 0.6754], ["O", 0.9048, 0.6341, 0.8633], ["Hf", 0.8638, 0.0981, 0.2926], ["O", 0.0705, 0.2069, 0.8603], ["Hf", 0.4779, 0.4937, 0.7959], ["O", 0.3623, 0.7429, 0.4175], ["Hf", 0.1464, 0.7264, 0.5819], ["Hf", 0.4102, 0.207, 0.7291], ["O", 0.1742, 0.1452, 0.4632], ["Tb", 0.9466, 0.5083, 0.3468], ["Hf", 0.715, 0.0653, 0.555], ["O", 0.6708, 0.193, 0.6096], ["O", 0.7371, 0.0025, 0.6963], ["O", 0.0013, 0.5593, 0.5381], ["O", 0.9664, 0.9561, 0.6541], ["Tb", 0.9111, 0.6518, 0.4737], ["Tb", 0.3561, 0.8901, 0.7426], ["O", 0.8542, 0.5866, 0.2794], ["O", 0.2832, 0.0254, 0.7688], ["O", 0.1539, 0.1091, 0.5695], ["Hf", 0.4796, 0.6512, 0.4007], ["O", 0.0075, 0.2781, 0.2875], ["O", 0.7343, 0.2923, 0.3863], ["Tb", 0.1852, 0.4134, 0.337], ["O", 0.2497, 0.9528, 0.4215], ["O", 0.0282, 0.9329, 0.7714], ["O", 0.149, 0.0039, 0.8743], ["Hf", 0.9283, 0.1118, 0.679], ["Tb", 0.1131, 0.0237, 0.3795], ["H", 0.891, 0.6044, 0.2411], ["H", 0.3852, 0.6534, 0.2968], ["H", 0.6693, 0.1037, 0.2188], ["H", 0.4265, 0.2586, 0.3326], ["H", 0.9268, 0.4494, 0.9001], ["H", 0.881, 0.6273, 0.9032], ["H", 0.1833, 0.4345, 0.8915], ["H", 0.1382, 0.0246, 0.9132]]}, "structure_after_r2scan": {"lattice_angstrom": [[11.424, 0.0, 0.0], [-5.712, 9.894, 0.0], [0.0, 0.0, 23.386]], "sites_fractional": [["W", 0.169, 0.5704, 0.0724], ["Se", 0.8352, 0.2374, 0.0], ["Se", 0.8357, 0.2381, 0.1429], ["W", 0.3341, 0.9022, 0.0721], ["Se", 0.0025, 0.571, 0.0013], ["Se", 0.0013, 0.5693, 0.1437], ["W", 0.1678, 0.0698, 0.0722], ["Se", 0.8346, 0.7369, 0.0012], ["Se", 0.8338, 0.7371, 0.1436], ["W", 0.3349, 0.4035, 0.0722], ["Se", 0.0008, 0.0708, 0.0008], ["Se", 0.0009, 0.0708, 0.1437], ["W", 0.5005, 0.7358, 0.0718], ["Se", 0.1686, 0.4038, 0.001], ["Se", 0.1685, 0.4036, 0.1439], ["W", 0.5016, 0.2377, 0.0716], ["Se", 0.1674, 0.9018, 0.0011], ["Se", 0.1682, 0.9034, 0.144], ["W", 0.6673, 0.5696, 0.0721], ["Se", 0.3343, 0.2368, 0.0004], ["Se", 0.3349, 0.2367, 0.1434], ["W", 0.8349, 0.904, 0.072], ["Se", 0.5011, 0.5696, 0.0001], ["Se", 0.501, 0.5699, 0.1437], ["W", 0.6686, 0.0708, 0.0716], ["Se", 0.3343, 0.736, 0.0001], ["Se", 0.3351, 0.7367, 0.1439], ["W", 0.8343, 0.4035, 0.0718], ["Se", 0.5009, 0.0699, 0.0004], ["Se", 0.5002, 0.0705, 0.1425], ["W", 0.0012, 0.7367, 0.0727], ["Se", 0.6683, 0.4041, 1.0], ["Se", 0.6678, 0.4032, 0.1436], ["W", 0.0017, 0.2377, 0.072], ["Se", 0.6677, 0.9032, 0.0004], ["Se", 0.6676, 0.9023, 0.1428], ["O", 0.5125, 0.5067, 0.4132], ["Hf", 0.2808, 0.6337, 0.8123], ["O", 0.7466, 0.1001, 0.3626], ["O", 0.5979, 0.6417, 0.7397], ["Tb", 0.568, 0.1211, 0.3285], ["O", 0.6209, 0.4607, 0.5869], ["O", 0.6171, 0.3603, 0.7417], ["Tb", 0.9873, 0.3357, 0.8061], ["O", 0.9335, 0.9958, 0.3135], ["Tb", 0.0844, 0.8316, 0.8324], ["O", 0.2833, 0.4963, 0.4273], ["O", 0.3596, 0.4013, 0.5356], ["Hf", 0.1439, 0.1527, 0.8098], ["O", 0.4169, 0.1964, 0.5866], ["O", 0.0423, 0.8382, 0.5411], ["Hf", 0.892, 0.8415, 0.589], ["O", 0.9193, 0.1071, 0.4461], ["O", 0.3885, 0.94, 0.3248], ["Hf", 0.2676, 0.5474, 0.6793], ["O", 0.7911, 0.2728, 0.514], ["O", 0.2476, 0.2762, 0.3657], ["O", 0.3039, 0.9196, 0.5539], ["O", 0.8763, 0.4138, 0.8714], ["O", 0.848, 0.5952, 0.7569], ["Tb", 0.5505, 0.6038, 0.5565], ["O", 0.857, 0.9751, 0.5426], ["Hf", 0.997, 0.6078, 0.7079], ["O", 0.9206, 0.8656, 0.4247], ["Hf", 0.3305, 0.3523, 0.4466], ["O", 0.2691, 0.9117, 0.6578], ["O", 0.1494, 0.4962, 0.8685], ["O", 0.7223, 0.4583, 0.4841], ["O", 0.3454, 0.3025, 0.7958], ["O", 0.6064, 0.4801, 0.8444], ["O", 0.2639, 0.6876, 0.5413], ["O", 0.067, 0.3553, 0.5192], ["O", 0.0754, 0.8491, 0.335], ["O", 0.5047, 0.1124, 0.7016], ["O", 0.0584, 0.6587, 0.4213], ["O", 0.0341, 0.1927, 0.7521], ["O", 0.9973, 0.384, 0.4026], ["Hf", 0.6269, 0.4119, 0.4091], ["O", 0.7645, 0.732, 0.5169], ["Tb", 0.8516, 0.7716, 0.3351], ["O", 0.5301, 0.0953, 0.5261], ["O", 0.5494, 0.9317, 0.6002], ["Tb", 0.2783, 0.0703, 0.5079], ["O", 0.0948, 0.5418, 0.7599], ["Tb", 0.6732, 0.5358, 0.6781], ["O", 0.6807, 0.0846, 0.2552], ["O", 0.8269, 0.4587, 0.6625], ["Hf", 0.7576, 0.4605, 0.818], ["O", 0.9157, 0.3054, 0.6891], ["O", 0.9035, 0.1768, 0.5944], ["O", 0.432, 0.6244, 0.6318], ["O", 0.1752, 0.3651, 0.6405], ["Hf", 0.1061, 0.9455, 0.6989], ["Hf", 0.0278, 0.1663, 0.5226], ["O", 0.4664, 0.2752, 0.4678], ["O", 0.3958, 0.6066, 0.3193], ["O", 0.7096, 0.7297, 0.6286], ["Hf", 0.2209, 0.8133, 0.367], ["O", 0.6719, 0.7935, 0.383], ["O", 0.2395, 0.1438, 0.6793], ["Hf", 0.7649, 0.8813, 0.4616], ["Hf", 0.8309, 0.2255, 0.4331], ["O", 0.5449, 0.7376, 0.4849], ["Tb", 0.9621, 0.3982, 0.595], ["O", 0.1249, 0.5962, 0.6446], ["Hf", 0.6111, 0.3092, 0.5399], ["O", 0.508, 0.2828, 0.3386], ["Tb", 0.4384, 0.8643, 0.5012], ["O", 0.2965, 0.4924, 0.7574], ["O", 0.99, 0.7548, 0.6474], ["O", 0.3865, 0.7425, 0.7278], ["O", 0.2703, 0.8001, 0.8303], ["O", 0.439, 0.6343, 0.847], ["O", 0.7935, 0.5845, 0.3862], ["O", 0.7753, 0.292, 0.7842], ["O", 0.1195, 0.792, 0.7434], ["Hf", 0.7214, 0.2665, 0.7021], ["O", 0.1519, 0.6169, 0.3258], ["Hf", 0.3001, 0.2945, 0.6136], ["O", 0.6748, 0.0053, 0.479], ["Tb", 0.5912, 0.7994, 0.6843], ["Hf", 0.4474, 0.043, 0.6144], ["Tb", 0.1446, 0.5532, 0.4723], ["O", 0.442, 0.3856, 0.6776], ["O", 0.8936, 0.6548, 0.8678], ["Hf", 0.8533, 0.107, 0.2965], ["O", 0.0786, 0.2369, 0.8613], ["Hf", 0.4772, 0.5177, 0.7995], ["O", 0.3545, 0.7585, 0.4187], ["Hf", 0.143, 0.7482, 0.5838], ["Hf", 0.4088, 0.2297, 0.7314], ["O", 0.1698, 0.1644, 0.4653], ["Tb", 0.9387, 0.5193, 0.3481], ["Hf", 0.7113, 0.0866, 0.5585], ["O", 0.6684, 0.2141, 0.6124], ["O", 0.735, 0.0289, 0.6979], ["O", 0.9984, 0.58, 0.5398], ["O", 0.9615, 0.9756, 0.6562], ["Tb", 0.9056, 0.6699, 0.4756], ["Tb", 0.3513, 0.9116, 0.7471], ["O", 0.859, 0.6063, 0.2783], ["O", 0.2793, 0.0503, 0.7724], ["O", 0.1508, 0.1316, 0.5718], ["Hf", 0.4745, 0.669, 0.4024], ["O", 0.9909, 0.2901, 0.29], ["O", 0.7253, 0.3062, 0.3879], ["Tb", 0.1768, 0.4268, 0.3388], ["O", 0.2444, 0.9653, 0.4249], ["O", 0.0248, 0.9529, 0.774], ["O", 0.1436, 0.0266, 0.8776], ["Hf", 0.9268, 0.1335, 0.6807], ["Tb", 0.1081, 0.041, 0.3819], ["H", 0.9098, 0.6348, 0.2432], ["H", 0.376, 0.6684, 0.2989], ["H", 0.6372, 0.0431, 0.2198], ["H", 0.4213, 0.2784, 0.3335], ["H", 0.9356, 0.4848, 0.8971], ["H", 0.8306, 0.6684, 0.8903], ["H", 0.1662, 0.4286, 0.886], ["H", 0.1212, 0.0511, 0.9136]]}, "definitions": "The barrier for holes is the channel's valence edge less the insulator's, and that for electrons is the insulator's conduction edge less the channel's. By our own rule, the glass's valence edge passes over one filled level for every 20 anions, which in oxides usually puts it 0.2 to 0.7 eV under the highest, and with nitrogen can put it further. Its conduction edge passes over up to as many empty levels that are spread over fewer than ten atoms.", "run_times": ["r²SCAN and HSE06 on the channel in our DFT code, 2 runs (3 to 12 atoms): 24 to 45 s each on 16 vCPUs (AMD EPYC, Intel Xeon).", "melt, quench and vibrations of the glass with PET-MAD, 6 runs (98 atoms): 1,477 to 5,778 s each on 4 vCPUs (AMD EPYC).", "r²SCAN relaxation of the glass in our DFT code, 6 runs (98 atoms): 142 to 826 s each on 16 vCPUs (AMD EPYC, Intel Xeon).", "levels of the glass in our DFT code, once with HSE06 and twice with dielectric-dependent PBE0, 6 runs (98 atoms): 425 to 675 s each on 16 vCPUs (AMD EPYC).", "melt and quench of the film with PET-MAD, 16 runs (124 atoms): 1,790 to 3,581 s each on 4 vCPUs (AMD EPYC).", "relaxation of the sheet on the film with PET-MAD and D3, 16 runs (160 atoms): 363 to 1,003 s each on 4 vCPUs (AMD EPYC).", "r²SCAN+rVV10 relaxation of the stack in our DFT code, 16 runs (160 atoms): 100 to 178 s each on 16 vCPUs (AMD EPYC, Intel Xeon)."]}